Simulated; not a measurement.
{"material": "amorphous SiO₂/largely crystalline HfO₂ with an oxide layer of 75% Ta and 25% Gd", "family": "dipole layers between amorphous silica and largely crystalline hafnia", "design": {"dopant": "Gd", "codopant": "Ta", "share": 75}, "added_cations_1e14_per_cm2": {"Gd": 1.81, "Ta": 5.44}, "method": "Learned potentials made this structure. NEP89 quenched the two films, and PET-MAD relaxed them, and then, with every mass set to 25 u, melted the middle of the stack at 5000 K, held it at 3200 K for 4.5 ps, cooled it to 1400 K in 9 ps and then to 100 K, and relaxed it. r²SCAN in VASP at 420 eV (PAW, Γ point, dipole correction) then relaxed it for up to 12 steps, towards 0.12 eV/Å. Atoms tagged 0 stayed where the potentials put them, and those tagged 2 moved as one body. A threshold shift is the vacuum step of a blank, which is the same stack with a layer of HfO₂, less this stack's. The learned potential is poor for open 4f shells, so it melted Y in place of Gd, and only the DFT relaxation tells the two apart. There Gd is trivalent, with its 4f electrons held in the core, so their levels are left out of the gap. Our DFT code has no PAW file of Eu, Gd or Yb with 4f in the core, so VASP calculated these cells. The undoped ones are our DFT code's.", "check_against_measurements": "This method missed its check: for six elements, differences between mean shifts were 0.32 V off, where 0.25 was allowed and predicting no change gives 0.44. That supports a large change's direction, and not its size. The other quantities are unchecked. Measured with Gd alone, in other stacks: about −0.35 V from a cap of unknown dose, though +0.11 V without the gate's silicon overlayer (Caraveo-Frescas et al., Applied Physics Letters, 2012).", "limits": "There is no silicon channel, gate metal or fixed charge, and the layer was put at the interface by hand. The potentials have no explicit long-range electrostatics. PET-MAD's energies favour large dipoles more than r²SCAN's do, so it probably exaggerates differences between layers. The slab's free faces can set its gap. The melt's height is fixed by an assumed volume for each oxide, which the added thickness mostly repeats.", "note": "This is one small glass. Its step scatters from glass to glass by 0.6 to 1.2 V, depending on the layer, so only the mean of many is a prediction. A state's shares are of its weight inside VASP's PAW spheres, and another division would give other shares.", "zero_of_the_shifts": "The blank only adds HfO₂ to HfO₂, which should shift nothing, yet its vacuum step lies 0.26 ± 0.05 V from that of the stack with no layer, for an unknown cause. So the zero of these shifts is unsure by about that much, and those from the blank were mostly more negative than the measured ones. This layer's mean shift is negative from the blank and positive from the stack with no layer, so the calculation doesn't show which way it moves a threshold.", "threshold_shift_of_all_cells_V": {"mean": -0.2, "standard_error": 0.069, "cells": 125, "mean_from_the_stack_with_no_layer": 0.067}, "r2SCAN": {"vacuum_step_hafnia_less_silica_eV": -1.236, "slab_gap_eV": 3.718, "highest_filled_state_shares": {"Si": 0.0, "O": 0.9, "Hf": 0.09, "Ta": 0.01, "Gd": 0.0}, "lowest_empty_state_shares": {"Si": 0.0, "O": 0.14, "Hf": 0.18, "Ta": 0.68, "Gd": 0.0}, "threshold_shift_V": -0.011, "largest_force_left_eV_per_angstrom": 0.232, "dopants": {"Gd": {"effective_coordination_number": 6.29, "oxygen_bond_angstrom": 2.349, "share_of_its_oxygens_on_Si": 0.0, "share_of_its_oxygens_on_Hf": 0.92}, "Ta": {"effective_coordination_number": 5.02, "oxygen_bond_angstrom": 1.944, "share_of_its_oxygens_on_Si": 0.04, "share_of_its_oxygens_on_Hf": 0.89}}, "Si_O_Si_bridges": 47, "oxygens_on_one_Si": 2, "O_O_bonds": 0}, "structure_from_the_learned_potentials": {"cell_angstrom": [10.5, 10.5, 30.0], "elements": "Si O O O O O O Si O Si O O Si O Si Si O O O O O O O Si O Si Si Si O Si O O Si O Si O O O Si Si O O O O O O Si Si O O O O O O Si Si O O O O O Si Si O O O O Si O Si O Si Hf O O Hf O O Hf Hf Hf O O Hf O O Hf O O O O O O Hf Hf O O Hf O O O O O O O O Hf O O Hf O O Hf Hf O O Hf O O O O O O Hf O Hf O O O Hf O O O Hf Hf Hf Hf O O O O O Hf Hf Ta Ta O O O Ta O O O O Ta O O O Ta O O O Ta O O Gd Gd O O O", "tags": "11101010101011101001100101010110001111101001011000011100110100110100000121111222111222112121221211121112111222122122121122212111121221212121222211111111111111111111111111", "positions_angstrom": [[7.306, 4.073, 11.995], [2.515, 10.332, 11.466], [0.14, 1.27, 15.273], [4.388, 4.452, 6.267], [2.388, 7.649, 11.738], [7.135, 4.186, 6.2], [2.359, 2.464, 12.014], [8.097, 5.47, 6.576], [6.945, 2.528, 12.297], [2.338, 1.19, 6.012], [6.429, 1.292, 10.016], [5.652, 2.505, 7.644], [5.616, 7.385, 9.804], [7.025, 6.592, 10.01], [9.948, 5.258, 12.844], [0.326, 8.301, 8.636], [8.204, 8.395, 11.872], [5.387, 7.601, 8.245], [7.51, 8.94, 7.178], [6.745, 10.409, 12.38], [3.877, 6.077, 12.982], [2.685, 3.723, 7.979], [7.8, 0.941, 7.769], [1.538, 3.635, 11.246], [9.202, 10.196, 5.623], [6.211, 1.25, 11.633], [0.176, 9.542, 5.954], [3.228, 6.296, 11.512], [9.549, 5.746, 5.875], [3.205, 1.287, 11.296], [9.953, 6.451, 11.73], [5.148, 8.707, 5.983], [6.307, 1.23, 8.416], [0.181, 9.492, 7.568], [1.726, 8.976, 11.135], [6.088, 5.096, 12.245], [9.584, 8.087, 9.651], [4.362, 6.578, 10.398], [7.349, 5.187, 9.286], [5.132, 10.328, 6.239], [8.463, 4.603, 12.986], [1.743, 5.409, 6.039], [5.978, 4.854, 8.481], [2.398, 5.0, 11.019], [0.517, 6.892, 7.846], [3.376, 1.668, 9.712], [5.461, 6.227, 13.241], [0.481, 6.482, 6.272], [0.49, 7.967, 5.486], [2.345, 2.781, 5.554], [3.814, 0.568, 5.694], [5.844, 8.781, 10.594], [1.612, 8.733, 9.532], [0.335, 4.05, 12.23], [2.765, 4.144, 6.409], [6.256, 7.944, 6.914], [7.755, 4.13, 10.429], [5.986, 7.752, 12.979], [8.501, 5.274, 8.151], [4.645, 1.282, 11.971], [6.557, 0.323, 5.576], [7.849, 10.387, 6.507], [6.679, 8.839, 11.992], [0.233, 9.026, 11.786], [1.267, 0.123, 5.382], [1.142, 2.926, 9.804], [5.297, 0.058, 7.865], [2.272, 2.344, 8.725], [1.971, 1.234, 7.595], [5.749, 4.013, 7.09], [7.004, 6.656, 6.296], [9.598, 7.963, 11.275], [9.987, 2.135, 24.183], [4.291, 8.067, 20.82], [9.775, 7.01, 20.358], [0.538, 5.441, 20.576], [2.109, 0.668, 20.829], [3.589, 3.884, 24.609], [2.146, 7.383, 23.088], [4.737, 5.632, 24.176], [0.92, 2.221, 16.893], [4.916, 4.711, 17.421], [5.456, 7.454, 18.692], [9.985, 5.635, 24.191], [5.987, 5.633, 22.591], [6.029, 0.382, 24.557], [3.421, 3.911, 18.591], [1.831, 3.848, 21.027], [8.837, 7.386, 24.618], [2.008, 2.33, 18.922], [8.84, 0.391, 24.618], [9.617, 8.947, 18.968], [8.838, 3.883, 24.613], [4.736, 9.13, 24.181], [8.712, 0.296, 18.932], [0.736, 9.128, 22.606], [7.846, 4.995, 16.113], [0.555, 2.22, 20.435], [7.081, 3.73, 21.012], [0.78, 3.886, 24.556], [10.356, 3.986, 16.818], [10.002, 0.389, 20.531], [9.868, 3.854, 20.125], [3.264, 9.131, 22.794], [7.664, 5.529, 18.948], [1.777, 7.237, 20.85], [2.912, 9.305, 16.256], [8.516, 2.136, 22.794], [0.78, 0.385, 24.556], [7.402, 7.385, 23.084], [7.395, 1.94, 19.081], [3.588, 7.383, 24.608], [9.987, 9.134, 24.193], [8.804, 6.696, 15.547], [8.515, 9.137, 22.807], [3.261, 5.633, 22.792], [5.911, 8.675, 17.071], [0.743, 2.134, 22.6], [2.392, 7.062, 17.126], [7.137, 0.36, 21.023], [0.735, 5.638, 22.604], [3.267, 2.132, 22.799], [6.03, 3.89, 24.556], [5.85, 9.184, 20.475], [3.589, 0.381, 24.612], [8.184, 7.449, 19.019], [1.983, 9.202, 19.297], [10.022, 1.861, 18.347], [6.27, 0.056, 16.398], [7.403, 0.386, 23.09], [7.139, 7.535, 20.846], [8.514, 5.636, 22.803], [6.028, 7.379, 24.552], [3.348, 7.53, 19.208], [7.4, 3.886, 23.084], [0.406, 8.85, 20.484], [4.735, 2.133, 24.188], [4.746, 0.527, 20.096], [5.989, 2.139, 22.606], [9.083, 10.302, 16.967], [0.779, 7.385, 24.566], [5.99, 9.129, 22.599], [2.151, 3.883, 23.083], [2.152, 0.382, 23.085], [2.988, 0.474, 19.095], [6.18, 2.111, 20.516], [1.436, 5.228, 18.733], [5.843, 5.858, 14.744], [7.611, 7.62, 16.943], [6.006, 4.359, 15.975], [6.764, 2.771, 16.763], [7.104, 9.402, 18.838], [5.044, 3.02, 14.987], [10.271, 5.843, 14.32], [5.106, 1.488, 16.193], [1.946, 0.409, 17.376], [4.026, 9.472, 18.064], [8.917, 8.599, 14.671], [9.978, 9.964, 15.441], [4.79, 3.266, 19.952], [3.746, 5.605, 19.607], [3.73, 0.453, 15.412], [1.199, 5.553, 16.939], [4.52, 8.29, 15.754], [10.1, 6.626, 17.014], [8.507, 3.715, 18.044], [5.864, 5.578, 20.275], [1.042, 9.007, 15.564], [2.33, 3.904, 16.686], [4.183, 1.854, 17.801]]}, "structure_after_r2SCAN": {"cell_angstrom": [10.5, 10.5, 30.0], "elements": "Si O O O O O O Si O Si O O Si O Si Si O O O O O O O Si O Si Si Si O Si O O Si O Si O O O Si Si O O O O O O Si Si O O O O O O Si Si O O O O O Si Si O O O O Si O Si O Si Hf O O Hf O O Hf Hf Hf O O Hf O O Hf O O O O O O Hf Hf O O Hf O O O O O O O O Hf O O Hf O O Hf Hf O O Hf O O O O O O Hf O Hf O O O Hf O O O Hf Hf Hf Hf O O O O O Hf Hf Ta Ta O O O Ta O O O O Ta O O O Ta O O O Ta O O Gd Gd O O O", "tags": "11101010101011101001100101010110001111101001011000011100110100110100000121111222111222112121221211121112111222122122121122212111121221212121222211111111111111111111111111", "positions_angstrom": [[7.297, 3.934, 11.942], [2.567, 10.281, 11.404], [0.814, 0.903, 15.493], [4.388, 4.452, 6.267], [2.478, 7.604, 11.751], [7.135, 4.186, 6.2], [2.243, 2.377, 12.008], [8.097, 5.47, 6.576], [7.026, 2.378, 12.256], [2.338, 1.19, 6.012], [6.398, 1.187, 10.025], [5.652, 2.505, 7.644], [5.59, 7.3, 9.804], [7.028, 6.55, 10.026], [9.881, 5.182, 12.707], [0.326, 8.301, 8.636], [8.224, 8.518, 11.862], [5.387, 7.601, 8.245], [7.51, 8.94, 7.178], [6.548, 10.286, 12.457], [3.95, 6.016, 13.024], [2.685, 3.723, 7.979], [7.8, 0.941, 7.769], [1.486, 3.576, 11.208], [9.202, 10.196, 5.623], [6.17, 1.148, 11.649], [0.176, 9.542, 5.954], [3.274, 6.215, 11.556], [9.549, 5.746, 5.875], [3.184, 1.272, 11.289], [9.833, 6.43, 11.663], [5.148, 8.707, 5.983], [6.307, 1.23, 8.416], [0.181, 9.492, 7.568], [1.782, 8.906, 11.125], [6.018, 4.884, 12.172], [9.577, 8.142, 9.647], [4.357, 6.438, 10.375], [7.358, 5.153, 9.29], [5.132, 10.328, 6.239], [8.4, 4.548, 12.94], [1.743, 5.409, 6.039], [5.978, 4.854, 8.481], [2.389, 4.931, 11.133], [0.517, 6.892, 7.846], [3.378, 1.692, 9.717], [5.55, 5.979, 13.293], [0.481, 6.482, 6.272], [0.49, 7.967, 5.486], [2.345, 2.781, 5.554], [3.814, 0.568, 5.694], [5.758, 8.637, 10.704], [1.639, 8.661, 9.525], [0.164, 3.962, 12.008], [2.765, 4.144, 6.409], [6.256, 7.944, 6.914], [7.757, 4.045, 10.383], [6.17, 7.486, 13.046], [8.501, 5.274, 8.151], [4.616, 1.36, 11.976], [6.557, 0.323, 5.576], [7.849, 10.387, 6.507], [6.649, 8.709, 12.065], [0.298, 8.949, 11.797], [1.267, 0.123, 5.382], [1.119, 2.909, 9.754], [5.297, 0.058, 7.865], [2.272, 2.344, 8.725], [1.971, 1.234, 7.595], [5.749, 4.013, 7.09], [7.004, 6.656, 6.296], [9.588, 7.98, 11.268], [10.618, 1.63, 24.422], [4.921, 7.609, 21.05], [10.419, 6.524, 20.594], [1.145, 4.942, 20.839], [2.774, 0.194, 21.072], [4.22, 3.378, 24.849], [2.778, 6.877, 23.327], [5.369, 5.127, 24.415], [1.576, 1.784, 17.136], [5.514, 4.268, 17.521], [6.128, 7.032, 18.967], [10.616, 5.129, 24.431], [6.618, 5.128, 22.83], [6.66, -0.124, 24.796], [4.128, 3.418, 18.782], [2.464, 3.364, 21.285], [9.469, 6.88, 24.858], [2.681, 1.878, 19.165], [9.472, -0.114, 24.857], [10.275, 8.448, 19.207], [9.47, 3.378, 24.852], [5.367, 8.624, 24.421], [9.419, -0.19, 19.142], [1.368, 8.622, 22.846], [8.306, 4.722, 16.098], [1.222, 1.754, 20.676], [7.757, 3.22, 21.253], [1.411, 3.38, 24.795], [10.999, 3.554, 17.001], [10.692, -0.102, 20.734], [10.522, 3.356, 20.395], [3.896, 8.626, 23.033], [8.339, 5.076, 19.138], [2.423, 6.747, 21.09], [3.581, 8.861, 16.482], [9.148, 1.63, 23.033], [1.412, -0.121, 24.795], [8.034, 6.879, 23.324], [8.049, 1.421, 19.261], [4.22, 6.877, 24.848], [10.619, 8.628, 24.432], [9.392, 6.395, 15.701], [9.147, 8.631, 23.046], [3.892, 5.127, 23.032], [6.567, 8.27, 17.354], [1.375, 1.628, 22.84], [3.068, 6.617, 17.396], [7.781, -0.13, 21.281], [1.366, 5.132, 22.844], [3.899, 1.626, 23.039], [6.661, 3.384, 24.796], [6.503, 8.692, 20.731], [4.221, -0.125, 24.852], [8.818, 7.0, 19.276], [2.622, 8.727, 19.532], [10.686, 1.418, 18.578], [6.961, -0.365, 16.663], [8.034, -0.12, 23.329], [7.795, 7.057, 21.099], [9.146, 5.13, 23.042], [6.66, 6.874, 24.791], [3.989, 7.055, 19.451], [8.031, 3.38, 23.324], [1.06, 8.351, 20.724], [5.367, 1.627, 24.428], [5.415, 0.05, 20.316], [6.621, 1.634, 22.845], [9.871, 9.825, 17.206], [1.41, 6.879, 24.805], [6.621, 8.623, 22.838], [2.782, 3.377, 23.323], [2.784, -0.124, 23.325], [3.641, -0.001, 19.329], [6.858, 1.605, 20.73], [2.013, 4.794, 19.002], [5.944, 5.386, 14.736], [8.271, 7.227, 17.206], [6.516, 3.997, 15.989], [7.374, 2.417, 16.848], [7.78, 8.954, 19.112], [5.637, 2.525, 15.101], [10.398, 5.65, 14.141], [5.783, 1.057, 16.392], [2.608, -0.04, 17.594], [4.664, 9.009, 18.3], [9.513, 8.293, 14.864], [10.678, 9.582, 15.61], [5.493, 2.804, 20.136], [4.398, 5.121, 19.772], [4.412, -0.022, 15.645], [1.876, 5.101, 17.207], [5.214, 7.861, 16.02], [10.816, 6.196, 17.009], [9.082, 3.244, 18.158], [6.52, 5.091, 20.512], [1.749, 8.608, 15.667], [2.971, 3.446, 16.949], [4.851, 1.408, 18.004]]}, "run_times": ["melt and quench of 2 cells with the learned potential PET-MAD, 64 runs (170 atoms): 2,797 to 6,468 s each on 4 vCPUs (AMD EPYC, Intel Xeon).", "r²SCAN relaxation in VASP, 127 runs (170 atoms): 1,144 to 11,300 s each on 16 vCPUs (AMD EPYC, Intel Xeon).", "HSE06 single point in VASP, 4 runs (170 atoms): 1,618 to 2,633 s each on 16 vCPUs (AMD EPYC)."]}